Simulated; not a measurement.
{"formula": "Ba2SrUO6", "space_group": "R-3", "property": "Bader charges", "method": {"name": "r²SCAN, with Bader's analysis of the density", "program": "our DFT code", "known_error": "In our tests on over 100 crystals, our DFT code's and VASP's mean charges of an element differed by 0.01 e in the median, and by about 0.3 e at most, in perchlorates, where our DFT code's match a calculation with all the electrons."}, "notes": ["A Bader charge is not an oxidation state: in a salt it's usually smaller, and in an alloy it also counts how the atoms share the space.", "Our own script averages the atoms' charges, and gives any maximum of the density on a bond between two like atoms of a non-metal or metalloid to those atoms.", "The values leave out spin–orbit coupling.", "The remaining notes are on the crystal's structure and ground state.", "A real form can lie above another if it is made at high pressure or temperature. DFT can also misrank two forms, as r²SCAN puts rutile above anatase, and hcp Co above bcc.", "Where empty 5f levels set the gap, that in r²SCAN can be far narrower than a hybrid functional's, and we haven't tested it against measurement.", "With spin–orbit coupling a gap in r²SCAN is usually too narrow, so it needn't be nearer the real one than the gap without."], "caution": "The crystal's structure or ground state is in some doubt; see the notes after the results.", "values": {"mean_charges_e": {"Ba": 1.58, "Sr": 1.6, "U": 2.93, "O": -1.28}, "mean_basin_volumes_Å3": {"Ba": 24.9, "Sr": 16.2, "U": 13.9, "O": 15.7}}, "structure": {"cell": {"a": 6.331, "c": 15.067}, "sites": [["Ba", "6c", 0, 0, 0.2539], ["Sr", "3a", 0, 0, 0], ["U", "3b", 0, 0, 0.5], ["O", "18f", 0.0352, 0.4366, 0.246]], "relaxed_in": "r²SCAN", "starting_structure": "a calculated one from the Materials Project"}, "ground_state": {"method": "r²SCAN", "program": "our DFT code", "energy_above_hull_meV_per_atom": 7, "magnetic_order": "none"}, "notes_on_the_results": {"notes": ["The remaining notes are on the crystal's structure and ground state.", "The crystal lies 7 meV per atom above another structure of this formula, one from the Materials Project in space group P2_1/c."]}, "run_times": {"this_property": ["Our DFT code, r²SCAN single point with Bader charges (10 atoms, 6×6×6 k-mesh): 11 s on 4 vCPUs (AMD EPYC)."]}}